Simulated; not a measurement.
{"formula": "CsCdAuS2", "space_group": "Cmme", "property": "the band gap in the modified Becke–Johnson potential, a semilocal stand-in for a hybrid", "method": {"name": "the mBJ potential, starting from the crystal as relaxed in r²SCAN+rVV10", "program": "VASP 6.6.1", "run_in": "mBJ", "in_general": "Tran and Blaha's potential (2009) is made for gaps. It is self-consistent on the ground state's structure and magnetic order, without spin–orbit coupling. In our tests against measured gaps, it erred by 0.2 eV without bias for 29 common s–p semiconductors, where r²SCAN was 0.55 too low. mBJ averaged 0.7 too low for wide-gap insulators, 0.4 for empty d shells and 1.3 for copper(I). Open d shells can be far off. VASP gives the potential and its levels, and our own scripts find the band edges.", "caveats": ["The authors of mBJ fitted its two parameters to the measured band gaps of 23 solids, and this crystal may have been among them."]}, "values": {"band_gap_in_mBJ_in_eV": 2.95, "excess_of_the_least_direct_gap_over_the_band_gap_in_mBJ_in_eV": 0.13}, "structure": {"cell": {"a": 6.532, "b": 13.949, "c": 6.056}, "sites": [["Cs", "4g", 0, 0.25, 0.2713], ["Cd", "4a", 0.25, 0, 0], ["Au", "4d", 0, 0, 0.5], ["S", "8m", 0, 0.1103, 0.7869]], "relaxed_in": "r²SCAN+rVV10", "starting_structure": "a measured one from the Crystallography Open Database"}, "notes_on_the_results": {"notes": ["Band gap in mBJ, by VASP, on the structure that r²SCAN+rVV10 gave: 2.95 eV, indirect, from the zone-boundary point k = (0, 0, 0.5) to a point near k = (0, 0, 0.13). The least direct gap is 3.09 eV, at a point near k = (0, 0, 0.13). Here k is in the reciprocal axes of the conventional cell.", "The potential's strength c, which follows from the cell's mean of |∇ρ|/ρ, is 1.29. Becke and Johnson's own potential has c = 1.", "Band gap in r²SCAN+rVV10 itself, by our DFT code in the ground state: 2.53 eV, indirect, from the zone-boundary point k = (0, 0, 0.5) to a point near k = (0, 0, 0.11)."]}, "run_times": {"this_calculation": ["VASP, mBJ ground state and band-edge search (10 atoms, 36 k-points): 2.1 min on 16 vCPUs (AMD EPYC)."]}}